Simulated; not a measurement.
{"formula": "PbYCuSe3", "space_group": "Cmcm", "property": "electric field gradients and quadrupole couplings", "method": {"name": "r²SCAN", "program": "dft", "known_error": "In our tests on 74 crystals, 83 quadrupole couplings of various elements lay typically 10% from the measured ones, and within 25% four times in five, though small ones can be far off."}, "notes": ["The gradients are for atoms at rest. Vzz is the tensor's principal value of largest size. A coupling is the size of eQVzz/h, for the isotope's tabulated quadrupole moment Q (Stone, IAEA, INDC(NDS)-0833, 2021). A site's number counts its element's sites in the structure's order.", "Spin–orbit coupling is left out, which can move the gradients at and beside Pb. In our tests it moved some heavy elements' by next to nothing, and Bi's in Bi₂Se₃ by over half.", "We haven't compared a gradient at Pb with measurement, so the known error doesn't cover it.", "The remaining notes are on the crystal's structure and ground state.", "r²SCAN puts Cu's and Ag's filled d levels too high, so such a compound's gap is typically 0.6 to 1.1 eV too narrow, and can close.", "With spin–orbit coupling a gap in r²SCAN is usually too narrow, so it needn't be nearer the real one than the gap without."], "values": {"sites": {"Pb": {"Vzz_1e21_V_per_m2": -8.96, "asymmetry": 0.54}, "Y": {"Vzz_1e21_V_per_m2": 0.86, "asymmetry": 0.56}, "Cu": {"Vzz_1e21_V_per_m2": 1.17, "asymmetry": 0.51, "Vzz_axis": "along a", "isotope": "63Cu", "quadrupole_coupling_size_MHz": 6.23, "highest_NQR_line_MHz": 3.25}, "Se1": {"Vzz_1e21_V_per_m2": -12.0, "asymmetry": 0.23}, "Se2": {"Vzz_1e21_V_per_m2": 5.03, "asymmetry": 0.29}}}, "structure": {"cell": {"a": 4.054, "b": 13.547, "c": 10.615}, "sites": [["Pb", "4c", 0, 0.2425, 0.25], ["Y", "4a", 0, 0, 0], ["Cu", "4c", 0, 0.5301, 0.25], ["Se", "4c", 0, 0.9211, 0.25], ["Se", "8f", 0, 0.3603, 0.5674]], "relaxed_in": "r²SCAN", "starting_structure": "a calculated one, made by putting other elements into a structure from the Materials Project or the Crystallography Open Database and relaxing it with the learned potential PET-OMat"}, "ground_state": {"method": "r²SCAN", "program": "dft", "energy_above_hull_meV_per_atom": 0, "magnetic_order": "none"}, "notes_on_the_results": {"notes": ["By Löwdin's projections, Cu's d orbitals hold 9.79 electrons, and dxy + dx²−y² − (dxz + dyz)/2 − dz² is −0.01, with z along the axis of Vzz. These counts move charge from anions to cations, so they compare only between sites with like neighbours, and to about 0.03 electron. A positive imbalance makes Vzz more positive, but uneven p orbitals, which aren't counted, often outweigh it."]}, "run_times": {"this_property": ["r²SCAN single point with electric field gradients (12 atoms, 144 k-points): 31 s on 4 vCPUs (Intel Xeon).", "r²SCAN single point (12 atoms, 144 k-points): 43 s on 4 vCPUs (Intel Xeon).", "Together these used 4.9 vCPU-minutes."]}}